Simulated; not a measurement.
{"formula": "HoCuSb2", "space_group": "P4/nmm", "property": "pair of antisites", "of": {"defect": "Cu and Sb on each other's sites", "charge": 0}, "method": {"name": "r²SCAN supercell, relaxed in a fixed cell", "program": "our DFT code", "known_error": "It wasn't checked against measurement; in our tests larger cells changed it by up to 0.52 eV, and may change it by more where the two atoms aren't neighbours or leave their sites."}, "notes": ["Two nearby atoms of unlike elements, from among Cu, Ho and Sb, were exchanged in a supercell of 48 atoms that repeats every 9.5 Å, and all atoms were relaxed in the fixed cell.", "An element's sites are numbered in the order in which the structure lists them.", "The values leave out spin–orbit coupling.", "The remaining notes are on the crystal's structure and ground state.", "Ho is calculated as trivalent, with its 4f electrons held in the core, so their moment and levels are left out. Its PAW file is pslibrary's, regenerated with an added f projector that was set by agreement with VASP.", "The ground state's values with spin–orbit coupling are our DFT code's without it, plus the changes that VASP finds in r²SCAN, since our DFT code can't add it with our PAW files that hold 4f electrons in the core."], "structure": {"origin_choice": 2, "cell": {"a": 4.243, "c": 9.991}, "sites": [["Ho", "2c", 0.25, 0.25, 0.2518], ["Cu", "2a", 0.75, 0.25, 0], ["Sb", "2b", 0.75, 0.25, 0.5], ["Sb", "2c", 0.25, 0.25, 0.8404]], "relaxed_in": "r²SCAN", "starting_structure": "a calculated one from the Materials Project"}, "values": {"energy_to_exchange_two_nearby_atoms_eV": 3.06}, "ground_state": {"method": "r²SCAN", "program": "our DFT code", "energy_above_hull_meV_per_atom": 3, "magnetic_order_without_4f_moments": "none"}, "notes_on_the_results": {"notes": ["The cheapest pair that stays exchanged is Cu–Sb1 (5.00 Å), whose exchange takes 3.06 eV.", "The mean distance to the atoms that were nearest to each site goes from 2.65 to 3.07 Å with Sb on Cu's site (4 Sb, which end at 2.85 to 3.23 Å) and from 3.13 to 3.07 Å with Cu on Sb1's site (4 Ho and 4 Sb, which end at 2.75 to 3.46 Å). Those atoms are each site's nearest before the swap, and needn't be so afterwards. The distances that shorten by 0.4 Å or more, to under 3.6 Å, are 1 Cu–Sb from 4.01 to 2.84 Å, 1 Cu–Sb from 4.24 to 2.90 Å, 2 Sb–Sb from 4.01 to 3.29 Å and 1 Sb–Sb from 4.01 to 3.56 Å. In all, 2 Sb move by 0.9 to 1.1 Å.", "One Cu lies 6.7 Å away, about as far as the supercell reaches, yet its bond to one Cu, which is 4.2 Å from the defect, goes from 2.99 to 2.80 Å. So the distortion may be that of the defect and its copies together, and a lone one's may differ. A learned potential (PET-OMat) gave DFT its first guesses, and found no other low minimum by pushing the atoms around this pair, leaving aside any in which it goes back. Also relaxed: Ho–Sb1 (3.26 Å), 0.54 eV higher; Cu–Sb2 (5.00 Å), 1.32 eV higher. Part of that comparison is only on the relaxation's coarser k-points. Cu–Sb2 (2.65 Å) doesn't count, since on relaxing one of the two atoms goes back to its own site. But the exchange of Cu–Sb2 (2.65 Å) then leaves another defect, with an atom of Cu 4.1 Å from the nearest Cu site. That takes only about 1.0 eV, on the relaxation's k-points and with no further check, so the crystal may disorder more easily than its swap suggests. Further pairs were relaxed only with that potential, which puts Cu–Ho (3.29 Å) and Ho–Sb2 (3.14 Å) higher, though it can misrank them."]}, "run_times": {"this_property": ["The learned potential PET-OMat, relaxations of a supercell with an antisite pair, 2 runs (48 atoms): 41 s (1 defect position) and 52 s (5 defect positions) on 16 vCPUs (AMD EPYC).", "Our DFT code, r²SCAN relaxation in a fixed cell, 6 runs (48 atoms, 18 k-points): from 70 s (5 steps) to 4.2 min (16 steps) on 16 vCPUs (AMD EPYC), summing to 11 min.", "Our DFT code, r²SCAN single point, 11 runs (48 atoms): from 98 s (18 k-points, spin-polarised) to 8.5 min (150 k-points) on 16 vCPUs (AMD EPYC), summing to 38 min.", "Our DFT code, r²SCAN single point, 2 runs (8 atoms): 18 s (108 k-points) and 94 s (900 k-points) on 4 vCPUs (AMD EPYC).", "Together these used 14 vCPU-hours.", "Its runs, timed or not, include those on the perfect crystal."]}}